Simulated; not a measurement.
{"formula": "Zn2GaSbO6", "space_group": "R3", "property": "refractive index and optical absorption", "method": {"name": "r²SCAN by independent particles, moved to HSE06's gap, without excitons, local fields, phonons or spin–orbit coupling", "program": "dft", "known_error": "In our tests on 54 crystals with direct gaps over 1.2 eV, it missed the refractive index measured below the gap by 3% on average, while Abbe numbers were about a quarter too high, and absorption near the edge was often only half the measured."}, "notes": ["If p, d or f levels of Sb form a band edge, spin–orbit coupling mixes them, which can brighten a weak or forbidden transition, though not one that parity forbids, and can shrink the spread between polarisations.", "The onsets share the error of HSE06's gap. In our tests on 31 oxides and halides of Zn, Cd, Ga, In, Ge, Sn or Sb, HSE06's gap was nearly always narrower than the measured one, by 0.55 eV on average.", "The remaining notes are on the crystal's structure and ground state.", "The gap of an oxide of Zn, Cd, In or tetravalent Sn in r²SCAN is often half the real one."], "structure": {"cell": {"a": 5.153, "c": 13.606}, "sites": [["Zn", "3a", 0, 0, 0], ["Zn", "3a", 0, 0, 0.4988], ["Ga", "3a", 0, 0, 0.2207], ["Sb", "3a", 0, 0, 0.7173], ["O", "9b", 0.0441, 0.3502, 0.7903], ["O", "9b", 0.0438, 0.6926, 0.2902]], "relaxed_in": "r²SCAN", "starting_structure": "a calculated one from the Alexandria database"}, "values": {"refractive_index_at_long_wavelengths": 1.97, "electronic_permittivity": 3.87, "refractive_index_at_589_nm": 2.0, "refractive_index_at_589_nm_by_polarisation": {"across c": 2.01, "along c": 1.98}, "birefringence_at_long_wavelengths": 0.029, "birefringence_at_589_nm": 0.029, "abbe_number": 35, "onset_of_direct_absorption_at_1_per_μm_eV": 4.04, "onset_above_band_gap_eV": 0.61, "onset_of_direct_absorption_at_10_per_μm_eV": 4.73, "direct_absorption_at_589_nm_per_μm": 0, "efficiency_of_an_ideal_solar_cell_0.5_μm_thick_by_direct_absorption_percent": 0.3}, "ground_state": {"method": "r²SCAN", "program": "dft", "energy_above_hull_meV_per_atom": 42, "magnetic_order": "none"}, "notes_on_the_results": {"notes": ["Every transition is moved up by 1.19 eV, which makes the least direct gap 3.44 eV, as in HSE06. That is also its band gap.", "The transition across r²SCAN's least direct gap, at Γ, is weak: its Kane energy 2|p|²/m is 0.10 eV, as a mean over polarisations (0.16 across c and 0.00 along c). That is summed over the 2 transitions within about 0.03 eV of the lowest. The first transition at that point whose mean Kane energy is 1 eV or more lies 0.61 eV higher.", "Direct absorption that is under 1 per μm, but can still matter in a thick piece, begins at the least direct gap of 3.44 eV.", "Some polarisation reaches 1 per μm at 4.03 eV, and at 4.14 eV all of them do, a spread of 0.10 eV. By axis, it is first reached at 4.14 eV across c and 4.03 eV along c.", "Up to 10 eV, the mean ε₂, smoothed, has a peak of 1.8 at 6.7 eV."]}, "run_times": {"this_property": ["HSE06 single point with band energies (10 atoms, 98 k-points, bands at 3 k-points): 23 s on 16 vCPUs (AMD EPYC).", "r²SCAN single point with independent-particle optics, 2 runs (10 atoms, 196 k-points): 15 s (1 k-point for the optics, 14 empty bands) and 2.5 min (26 empty bands) on 4 vCPUs (AMD EPYC).", "Together these used 17 vCPU-minutes."]}}